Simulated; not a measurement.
{"formula": "CaIrGa", "space_group": "Imma", "property": "orbital make-up of the electronic states", "method": {"name": "r²SCAN, with Löwdin's projections of the states", "program": "our DFT code", "known_error": "In our tests on 61 crystals, our DFT code and VASP agreed within 0.05 eV on a centre and 1 point on a share nine times in ten, but another choice of orbitals often changes a share by 10 to 60% of itself, and typically moves a centre by 0.1 eV, or by 0.3 for an early metal's d and 0.7 for a metal's p."}, "notes": ["Our DFT code projects the states on free atoms' orbitals, made orthogonal by Löwdin's method, and our own script averages over energy, so counts and shares are approximate.", "A shell's centre is the mean energy of the middle 80% of its filled states, over all its element's atoms, and its marks are the means around their 10% and 90% points. Its count includes its share of the bonds, so a formally empty shell has one too.", "Energies are from the Fermi level, and states are counted down to −12 eV, or −17 for Ga 4s and Ga 4p. A shell may have gaps between its marks, so its centre is a mean and needn't be a level. Weight in a distant band can pull a mark far out, and the centre too.", "Densities of states are of both spins, and are converged to about 5%, except beside narrow peaks and in dips. Those at the Fermi level are averaged over about 0.1 eV, so beside a steep edge they take in its tail.", "The rest of the states lies in shells that aren't named, such as most elements' outer s, or in no orbital, as between the atoms. Most metals' empty p shells aren't projected on, so their neighbours' counts and shares take in part of that weight.", "The empty d shell of Ca is projected on for the shares, and not for the counts.", "The d shell of Ca is wide enough to take in part of the neighbours' states, so its weight at the Fermi level can be too high.", "These states are calculated without spin–orbit coupling, which would split Ir 5d."], "caution": "The crystal's structure or ground state is in some doubt; see the notes after the results.", "values": {"filled_shells": {"Ir 5d": {"electrons_per_atom": 8.3, "centre_eV": -2.41, "lower_mark_eV": -4.2, "upper_mark_eV": -0.7}, "Ga 4s": {"electrons_per_atom": 1.2, "centre_eV": -7.02, "lower_mark_eV": -9.2, "upper_mark_eV": -2.7}, "Ga 4p": {"electrons_per_atom": 2.6, "centre_eV": -3.24, "lower_mark_eV": -6.9, "upper_mark_eV": -0.6}}, "states_at_the_fermi_level_per_eV_per_atom": 0.43, "mean_states_per_eV_per_atom_in_ranges_from_the_fermi_level": {"−1.5 to 0 eV": 0.63, "−0.3 to 0 eV": 0.43, "0 to 0.3 eV": 0.43, "0 to 1.5 eV": 0.42}, "shares_at_the_fermi_level_percent": {"Ir 5d": 40, "Ga 4p": 27, "Ca 3d": 17, "Ga 4s": 3, "the rest": 12}, "states_at_the_fermi_level_per_eV_per_atom_of_its_element": {"Ca 3d": 0.23, "Ir 5d": 0.53, "Ga 4s": 0.04, "Ga 4p": 0.35}}, "structure": {"cell": {"a": 5.357, "b": 5.689, "c": 7.127}, "sites": [["Ca", "4e", 0, 0.25, 0.6362], ["Ir", "4a", 0, 0, 0], ["Ga", "4c", 0.25, 0.25, 0.25]], "relaxed_in": "r²SCAN", "starting_structure": "a calculated one from the Alexandria database"}, "ground_state": {"method": "r²SCAN", "program": "our DFT code", "energy_above_hull_meV_per_atom": 41, "magnetic_order": "none"}, "notes_on_the_results": {"notes": ["Within 1.5 eV of the Fermi level the density of states, per eV and atom and averaged over about 0.1 eV, is highest (0.88) at −0.55 eV. Within 1.5 eV of the Fermi level it is lowest (0.36) at +1.10 eV.", "The remaining notes are on the crystal's structure and ground state.", "The crystal lies 41 meV per atom above another structure of this formula, one from OQMD in space group Pnma."]}, "run_times": {"this_property": ["Our DFT code, r²SCAN single point with density of states, 2 runs (6 atoms, 9×9×9 k-mesh, 17×17×17 k-mesh for the density of states): 21 to 24 s each on 16 vCPUs (AMD EPYC).", "Of these, the runs added for the analysis of the shells (methods run: r²SCAN) used 5.6 vCPU-minutes.", "Of these, the runs added for the analysis of the Fermi level (methods run: r²SCAN) used 6.4 vCPU-minutes.", "A calculation may also rest on runs that weren't added for it."]}}